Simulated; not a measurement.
{"formula": "Ag8Ga2Al", "space_group": "C2/m", "property": "Bader charges", "method": {"name": "r²SCAN, with Bader's analysis of the density", "program": "our DFT code", "known_error": "In our tests on over 100 crystals, our DFT code's and VASP's mean charges of an element differed by 0.01 e in the median, and by about 0.3 e at most, in perchlorates, where our DFT code's match a calculation with all the electrons."}, "notes": ["Sites are numbered by element in the order of the structure's list, and are given only where an element's atoms differ by 0.05 e or more.", "A Bader charge is not an oxidation state: in a salt it's usually smaller, and in an alloy it also counts how the atoms share the space.", "Our own script averages the atoms' charges, and gives any maximum of the density on a bond between two like atoms of a non-metal or metalloid to those atoms.", "Electrons between the atoms, as in an electride, count as an atom's unless the density has a maximum there."], "values": {"mean_charges_e": {"Ag": -0.19, "Ga": 0.23, "Al": 1.03}, "charges_of_unlike_sites_e": {"Ag1": -0.15, "Ag2": -0.18, "Ag3": -0.2, "Ag4": -0.21}, "mean_basin_volumes_Å3": {"Ag": 17.7, "Ga": 15.6, "Al": 11.9}}, "structure": {"cell": {"a": 14.653, "b": 4.117, "c": 6.343, "beta": 105}, "sites": [["Ag", "4i", 0.0918, 0, 0.4514], ["Ag", "4i", 0.1799, 0, 0.9188], ["Ag", "4i", 0.3603, 0, 0.8045], ["Ag", "4i", 0.454, 0, 0.2635], ["Ga", "4i", 0.2771, 0, 0.3576], ["Al", "2a", 0, 0, 0]], "relaxed_in": "r²SCAN", "starting_structure": "a calculated one from the Alexandria database"}, "ground_state": {"method": "r²SCAN", "program": "our DFT code", "energy_above_hull_meV_per_atom": 34, "magnetic_order": "none"}, "run_times": {"this_property": ["Our DFT code, r²SCAN single point with Bader charges (11 atoms, 540 k-points): 17 s on 16 vCPUs (AMD EPYC)."]}}